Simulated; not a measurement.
{"formula": "SrCo(SO4)2", "space_group": "R-3", "property": "magnetic ground state among collinear orders", "method": {"name": "r²SCAN+U (U = 2.3 eV on Co)", "program": "dft", "known_error": "On oxides and halides with a U in our tests, it told rightly whether a magnet has a net moment or is an antiferromagnet in 158 of 184, missed measured ordered moments by 0.3 μB on average, and gave an order to 10 of 11 that really have none. Its competing phases and elements may have used one too. Put on one zero, their energies agreed within 0.13 meV per atom in nine of ten, but about one magnetic run in fifty ended in another state."}, "notes": ["The moments are spins alone, and a site's is that within a sphere whose radius is about 0.4 of its atom's shortest bond.", "In our tests on oxides, the gap in r²SCAN with a U missed measured ones by 0.5 eV on average, and was about as often too wide as too narrow."], "caution": "Some of these results are doubtful; see the notes after them.", "values": {"magnetic_order": "ferromagnetic", "kind_of_order_is_decided_in_this_method": false, "net_moment_μB_per_formula_unit": 3.0, "magnetisation_T": 0.25, "site_moments_μB": {"Co": 2.66}, "list_of_orders": [{"order": "parallel spins", "energy_meV_per_magnetic_atom": 0}, {"order": "spins opposed in none of the Co–Co pairs at 4.80 Å and all at 7.59 Å", "energy_meV_per_magnetic_atom": 0.0}, {"order": "spins opposed in 2/3 of the Co–Co pairs at 4.80 Å and 1/3 at 7.59 Å", "energy_meV_per_magnetic_atom": 0.2}, {"order": "spins opposed in 2/3 of the Co–Co pairs at 4.80 Å and 2/3 at 7.59 Å", "energy_meV_per_magnetic_atom": 0.2}]}, "structure": {"cell": {"a": 4.8, "c": 21.202}, "sites": [["Sr", "3a", 0, 0, 0], ["Co", "3b", 0, 0, 0.5], ["S", "6c", 0, 0, 0.247], ["O", "6c", 0, 0, 0.317], ["O", "18f", 0.0037, 0.2957, 0.2258]], "relaxed_in": "r²SCAN+U (U = 2.3 eV on Co)", "starting_structure": "a calculated one from the Alexandria database"}, "ground_state": {"method": "r²SCAN+U", "program": "dft", "energy_above_hull_meV_per_atom": 24}, "notes_on_the_results": {"notes": ["By their coarse meshes of k-points, the list's energies can be several meV off.", "The lowest orders that were compared lie within 1 meV per magnetic atom of each other, so in this method the crystal would order only below about 10 K, if at all, unless other pairs of spins couple more strongly.", "The magnetic order is undecided, since the lowest states are too close to rank with confidence. One of them has opposed spins and no net moment, and the values are for another.", "This is the lowest state found from five collinear starts. The list's distances and energies, per Co, are from rougher runs with fewer k-points, on the structure relaxed from parallel spins. With the full k-points, and relaxed only where that promised a gain, the best other state lies within 0.1 meV per Co of it. The list leaves out the state without moments, which lies at +2881.", "The electrons with a U may settle in several states, and this is the lowest that a search found in this cell."]}}